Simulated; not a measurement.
{"film": "amorphous Ge₂As₃Se₅", "guest": "Ge", "charge": "0", "method": "Plane-wave PAW DFT in our DFT code, at Γ, in fixed periodic cells with one added atom of the guest. Many starts were proposed by a learned potential, and r²SCAN found every structure here, with a cutoff of 330 eV, coarse grids and a held total spin. Energies are single points at those structures, with a free spin and the program's search for lower electronic states, in r²SCAN, r²SCAN+rVV10 and PBEsol at 570 eV, and in HSE06 and DD-PBE0 at 510 eV. (The cutoffs are smooth, and the program's warnings quote their upper ends, 10% higher.) Another method may prefer another site, spin or path than r²SCAN's. DD-PBE0 is PBE0 with 1/ε∞ of exact exchange, here 0.14. A full shell with a wide gap was tested for a magnetic state only in r²SCAN. There is no spin–orbit coupling, and no thermal or zero-point term. A cell's highest filled and lowest empty Kohn–Sham levels are given where they lie at the guest, shifted for its images, which can put them outside the gap.", "cells": "The film is modelled by 6 periodic cells, with no surface, which were chosen from 10 for a low energy and a wide gap. First a learned NEP potential quenched them from the melt at a median rate of about 0.5 K/ps under 0.3 GPa, and the learned PET-MAD-S 1.6 annealed those. r²SCAN, in an earlier build of our DFT code, then aged each by keeping whichever of over 100 local disturbances lowered it, and r²SCAN+rVV10 relaxed it to zero stress. This record uses 2 of them.", "check_against_measurements": "This film and charge haven't been checked. In the method's main check, which it missed, singly charged ions' barriers in SiO₂ and As₂Se₃ were about a quarter too low. Six looser comparisons were from 56% too low to 31% too high, and four disputed or doubtful measurements were missed by factors of 2 to 9.", "known_errors": "Cells' barriers scatter by a median 21% of their mean. A missed chain leaves a barrier too high, and a missed site too low. Searched twice as hard from another seed, 11 barriers under 2.8 eV moved by a mean of 7% (37% at worst). Higher ones are usually too high: 11 moved by a mean of 12% (39% at worst), mostly downwards. The RPA, at r²SCAN's structures, differed from 113 full shells' barriers by a mean of 4%, and VASP's r²SCAN from 14 barriers by 1%. In cells four times as large, 9 barriers at charge +1 moved by a mean of 1.4%, and 3 other saddles weren't found again. Real films have rarer and deeper traps, and other defects, than a few small cells do.", "film_alone": {"atoms_in_a_cell": {"As": 30, "Ge": 20, "Se": 50}, "density_g_per_cm3": 4.48, "r²SCAN_permittivity_at_Γ_as_a_median_of_three_cells": {"static": 9.21, "optical": 6.99}, "gap_at_Γ_eV": {"r²SCAN": 1.32, "r²SCAN+rVV10": 1.31, "PBEsol": 1.06, "HSE06": 1.78, "DD-PBE0": 1.85}, "flaws_summed_over_these_cells": {"As with 4 bonds": 1, "Ge with 3 bonds": 2, "Ge with 2 bonds": 2, "Se with 3 bonds": 3, "Se with 1 bonds": 2}}, "definitions": "A cell's barrier is the highest top on the lowest chain of hops found that takes the guest from its lowest site to a site at least 10 Å away, and counts from the lowest site. The search, in r²SCAN, pulled the guest from the low sites in many directions, ran elastic bands between some of them, converged the saddles that mattered, and relaxed to both sides of each. The other methods were run only at the first site and r²SCAN's one or two highest tops, so they can miss their own highest. It's that atom's own barrier, with no field and no other defect. The charge is the whole cell's, and the barrier has no correction for its images. The film's strain energy is that of its atoms as they stand, with the guest taken away, over the untouched film. Its lasting change compares the last site with the first, each emptied and relaxed. Two of the film's atoms count as bonded up to 0.33 Å over their covalent radii's sum, unless both are Si, Ge, B or P and they share two or more N, O or C neighbours. A bond is listed as broken or made only if their distance also changes by over 0.5 Å, and a metal's contacts with metals, Si or Ge aren't listed.", "this_charge's_mean_energy_over_the_stablest_at_mid-gap_eV": {"r²SCAN": 0.0, "HSE06": 0.0}, "mean_barrier_eV": {"r²SCAN": 1.97, "r²SCAN+rVV10": 1.95, "PBEsol": 1.54, "HSE06": 2.04, "DD-PBE0": 1.89}, "methods_spread_percent_of_r²SCAN's": 25, "methods_agree_on_the_cells'_order": true, "rates": {"about": "log₁₀ of the rate a second of such a move, from each method's mean barrier, with an assumed prefactor of 10¹³ a second, no field, and the film and the charge unchanged. An error of 0.2 eV is 1.5 powers of ten at 400 °C.", "100 °C": {"r²SCAN": -13.6, "r²SCAN+rVV10": -13.3, "PBEsol": -7.8, "HSE06": -14.6, "DD-PBE0": -12.5, "r²SCAN's_slowest_and_fastest_cells": [-14.2, -13.1]}, "400 °C": {"r²SCAN": -1.7, "r²SCAN+rVV10": -1.6, "PBEsol": 1.5, "HSE06": -2.3, "DD-PBE0": -1.2, "r²SCAN's_slowest_and_fastest_cells": [-2.1, -1.5]}}, "by_cell": {"cell 1": {"search": "5 paths that a learned potential proposed, 160 pulls (51 of them drawing together atoms of the film that had lost a bond) and 16 bands met 151 sites and 22 converged saddles, in 15,372 force calls, of which the last 4,098 gained little or nothing.", "barrier_eV": {"r²SCAN": 1.93, "r²SCAN+rVV10": 1.9, "PBEsol": 1.52, "HSE06": 2.05, "DD-PBE0": 1.87}, "r²SCAN": {"lowest_site": {"film's_bonds_changed": {"broken": {"As–Se": 3, "As–As": 1}, "made": {"As–As": 1, "As–Se": 2}}, "neighbours_Å": "Se 2.46, Se 2.51, As 2.75", "guest's_Bader_charge_e": 0.67, "cell's_moment_μB": 0, "film's_strain_energy_eV": 1.58, "atoms_within_3.6_Å_of_the_guest_xyz": "Se -1.70 0.21 1.77; Se -1.81 0.61 -1.63; As -0.69 -2.61 -0.49; Se 1.47 -2.25 2.17"}, "highest_top": {"distance_from_the_lowest_site_Å": 5.6, "film's_bonds_changed_since_then": {"broken": {"As–As": 1, "As–Se": 2, "Ge–Se": 1}, "made": {"As–Se": 3, "As–As": 1}}, "neighbours_Å": "Se 2.47, As 2.65, Se 2.88", "guest's_Bader_charge_e": 0.64, "cell's_moment_μB": 0, "film's_strain_energy_eV": 2.2, "atoms_within_3.6_Å_of_the_guest_xyz": "Se -1.61 -1.15 1.49; As -0.44 2.44 0.93; Se 2.88 0.15 -0.07; As -2.40 -0.35 -2.17; Se 1.64 -2.70 0.93; Se 0.77 -0.96 -3.18; Ge 1.01 -0.21 3.26; As -2.87 2.07 0.55"}, "hops": [{"top_eV": 1.71, "top_is": "the highest point of a pull or a band, as no saddle converged", "neighbours_at_the_top_Å": "Se 2.46, Se 2.56, Se 2.76", "next_site_eV": 1.19, "neighbours_there_Å": "Se 2.52, Se 2.66, Se 2.67", "guest_moves_Å": 3.2, "film's_largest_move_Å": 1.8, "lesser_sites_passed": 2}, {"top_eV": 1.6, "neighbours_at_the_top_Å": "Se 2.63, Se 2.63, Se 2.96", "next_site_eV": 0.48, "neighbours_there_Å": "Se 2.49, Se 2.60, Se 2.68", "guest_moves_Å": 0.6, "film's_largest_move_Å": 1.0}, {"top_eV": 1.8, "neighbours_at_the_top_Å": "Se 2.58, As 2.58, Se 2.58", "next_site_eV": 1.59, "neighbours_there_Å": "Se 2.53, As 2.58, Se 2.59", "guest_moves_Å": 1.9, "film's_largest_move_Å": 1.1, "lesser_sites_passed": 1}, {"top_eV": 1.93, "neighbours_at_the_top_Å": "Se 2.47, As 2.65, Se 2.88", "next_site_eV": 1.14, "neighbours_there_Å": "Se 2.43, Ge 2.54, Se 2.66, As 2.86, Se 2.98", "guest_moves_Å": 2.0, "film's_largest_move_Å": 1.2}, {"top_eV": 1.68, "neighbours_at_the_top_Å": "Ge 2.56, Se 2.61, As 2.73, Se 2.90", "next_site_eV": 1.06, "neighbours_there_Å": "Se 2.45, Ge 2.61, Se 2.77", "guest_moves_Å": 2.8, "film's_largest_move_Å": 1.2, "lesser_sites_passed": 2}, {"top_eV": 1.67, "neighbours_at_the_top_Å": "Se 2.33, Ge 2.48, As 2.96", "next_site_eV": 1.53, "neighbours_there_Å": "Se 2.42, Ge 2.55, As 2.80, Se 2.88", "guest_moves_Å": 2.2, "film's_largest_move_Å": 0.7}], "film's_bonds_changed_at_the_end": {"broken": {"As–As": 1, "As–Se": 2, "Ge–Se": 1}, "made": {"As–Se": 3, "As–As": 1}}, "lasting_change_in_the_film_eV": -0.24}}, "cell 2": {"search": "135 pulls and 7 bands met 116 sites and 17 converged saddles, in 10,449 force calls, of which the last 4,605 gained little or nothing.", "barrier_eV": {"r²SCAN": 2.01, "r²SCAN+rVV10": 2.0, "PBEsol": 1.57, "HSE06": 2.03, "DD-PBE0": 1.91}, "r²SCAN": {"lowest_site": {"film's_bonds_changed": {"broken": {"Se–Se": 1}}, "neighbours_Å": "Se 2.50, Se 2.52, Se 2.73", "guest's_Bader_charge_e": 0.72, "cell's_moment_μB": 0, "film's_strain_energy_eV": 1.83, "atoms_within_3.6_Å_of_the_guest_xyz": "Se 0.40 0.72 -2.35; Se 1.56 -1.97 -0.10; Se -2.32 -1.23 -0.72; Ge 2.90 -0.71 1.34; As -1.99 0.36 -2.62; Se 3.10 1.61 0.75"}, "highest_top": {"distance_from_the_lowest_site_Å": 6.9, "film's_bonds_changed_since_then": {"broken": {"As–Se": 1}, "made": {"As–Se": 1}}, "neighbours_Å": "Se 2.43, Se 2.73, Se 2.75, Se 2.81", "guest's_Bader_charge_e": 0.73, "cell's_moment_μB": 0, "film's_strain_energy_eV": 2.23, "atoms_within_3.6_Å_of_the_guest_xyz": "Se -0.70 -0.94 -2.13; Se -1.90 1.40 1.38; Se 1.79 1.74 -1.15; Se 1.42 -0.35 2.40; As 2.76 -1.14 0.57; Ge 1.27 0.12 -2.91"}, "hops": [{"top_eV": 0.75, "neighbours_at_the_top_Å": "Se 2.43, Se 2.44", "next_site_eV": 0.36, "neighbours_there_Å": "Se 2.44, Se 2.48, As 2.84", "guest_moves_Å": 2.9, "film's_largest_move_Å": 0.9}, {"top_eV": 1.52, "neighbours_at_the_top_Å": "As 2.77, Se 2.80, Se 2.83, Se 2.95, Se 2.96", "next_site_eV": 0.86, "neighbours_there_Å": "Se 2.51, As 2.67, Se 2.81, Se 2.85, As 2.87", "guest_moves_Å": 3.8, "film's_largest_move_Å": 1.0, "lesser_sites_passed": 1}, {"top_eV": 1.5, "neighbours_at_the_top_Å": "Se 2.47, As 2.53, Se 2.74", "next_site_eV": 1.11, "neighbours_there_Å": "Se 2.41, As 2.56, Se 2.81", "guest_moves_Å": 2.6, "film's_largest_move_Å": 0.9, "lesser_sites_passed": 1}, {"top_eV": 1.6, "neighbours_at_the_top_Å": "Se 2.40, Se 2.64", "next_site_eV": 1.13, "neighbours_there_Å": "Se 2.48, Se 2.70, Se 2.83, Se 2.87, Se 2.93", "guest_moves_Å": 2.6, "film's_largest_move_Å": 1.0, "lesser_sites_passed": 1}, {"top_eV": 2.01, "neighbours_at_the_top_Å": "Se 2.43, Se 2.73, Se 2.75, Se 2.81", "next_site_eV": 0.99, "neighbours_there_Å": "Se 2.48, Se 2.67, Se 2.83, Se 2.83", "guest_moves_Å": 3.2, "film's_largest_move_Å": 1.1}, {"top_eV": 1.25, "neighbours_at_the_top_Å": "Se 2.58, Se 2.65, Se 2.81", "next_site_eV": 0.81, "neighbours_there_Å": "Se 2.48, Se 2.64, Se 2.66", "guest_moves_Å": 2.3, "film's_largest_move_Å": 0.9}], "film's_bonds_changed_at_the_end": {"broken": {"As–Se": 1}, "made": {"As–Se": 1}}, "lasting_change_in_the_film_eV": 0.0}}}, "doubts": ["Some of these results are doubtful; see the notes after them."], "notes_on_the_results": {"doubts": ["At the lowest site in cell 1, the guest binds to or undoes a flaw of the cell's own (As with 4 bonds, Ge with 2 bonds, Se with 1 bonds), which may hold some of the charge, and may be rarer in a real film."]}, "run_times": ["further relaxations at one charge, in r²SCAN at the searches' cutoff, in our DFT code, 2 runs (101 atoms): 193 to 198 s each on one H100.", "a stretch of the search for hops, in r²SCAN at the searches' cutoff, in our DFT code, 4 runs (101 atoms): 442 to 1,093 s each on one H100.", "searches for saddles and their ends with a learned potential, and not DFT, 2 runs (101 atoms): 186 to 335 s each on one shared H100.", "saddles from proposed paths, in r²SCAN at the searches' cutoff, in our DFT code (101 atoms): 263 s on one H100.", "bands that could complete a lower chain, in r²SCAN at the searches' cutoff, in our DFT code, 3 runs (101 atoms): 36 to 72 s each on one H100.", "single points in r²SCAN, with the search for lower states, in our DFT code, 8 runs (100 to 101 atoms): 168 to 2,037 s each on 8 vCPUs (AMD EPYC 9755).", "single points in r²SCAN, then r²SCAN+rVV10, then PBEsol, with the search for lower states, in our DFT code, 5 runs (101 atoms): 464 to 2,008 s each on 8 vCPUs (AMD EPYC 9755).", "single points in HSE06, then DD-PBE0, with the search for lower states, in our DFT code, 5 runs (101 atoms): 44 to 76 s each on one H100.", "relaxations of the film with the guest taken out, in r²SCAN at the searches' cutoff, in our DFT code, 2 runs (100 atoms): 884 to 1,622 s each on 4 vCPUs (AMD EPYC 9755)."]}